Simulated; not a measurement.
{"formula": "C19H14Cl2O2", "space_group": "P-1", "property": "relaxed structure and formation energy", "method": {"name": "r²SCAN+rVV10", "program": "dft", "known_error": "On molecular and organic crystals with hydrogen in our tests, none with a Hubbard U, it put 14 formation energies 0.1 eV per atom below their measured enthalpies, and made volumes 5% too small, on average. Its competing phases and elements may have used any of our builds. Put on one zero, their energies agreed within 0.13 meV per atom in nine of ten, but about one magnetic run in fifty ended in another state."}, "notes": ["The hull is built from a list of measured and predicted phases of these elements, in the same method. Most of those were relaxed by a learned potential and then loosely by DFT, which in a few left the potential's cell as it was.", "The formation energy leaves out zero-point energy, which matters with so much hydrogen.", "The cohesive energy is relative to free atoms, and not to free molecules.", "An organic compound can lie far above the hull and still keep, since its bonds change only over high barriers.", "The groups are judged by their atoms' distances, and leave out bonds to metals.", "A label such as C1 counts that element's sites, in the structure's order.", "The formation energy is relative to graphite, H₂ molecules, O₂ molecules and Cl₂ molecules.", "Our list of phases has no other structure of this formula, so none was compared.", "In a crystal of molecules, the gap in r²SCAN+rVV10 was typically 35 to 45% narrower than by G₀W₀ in our tests."], "structure": {"cell": {"a": 8.306, "b": 9.639, "c": 11.099, "alpha": 86.39, "beta": 71.69, "gamma": 65.38}, "sites": [["C", "2i", 0.0042, 0.1378, 0.1086], ["C", "2i", 0.079, 0.0078, 0.1701], ["C", "2i", 0.1057, 0.1536, 0.9865], ["C", "2i", 0.1322, 0.6001, 0.018], ["C", "2i", 0.1607, 0.478, 0.1029], ["C", "2i", 0.1554, 0.1334, 0.5391], ["C", "2i", 0.1787, 0.3755, 0.1724], ["C", "2i", 0.2102, 0.1585, 0.6385], ["C", "2i", 0.2194, 0.9875, 0.4841], ["C", "2i", 0.2532, 0.8946, 0.1076], ["C", "2i", 0.2834, 0.0395, 0.9234], ["C", "2i", 0.3178, 0.5178, 0.6848], ["C", "2i", 0.3301, 0.0365, 0.6863], ["C", "2i", 0.3394, 0.8641, 0.5306], ["C", "2i", 0.3554, 0.9095, 0.9855], ["C", "2i", 0.3935, 0.8882, 0.6314], ["C", "2i", 0.3936, 0.0622, 0.7929], ["C", "2i", 0.4179, 0.3793, 0.3708], ["C", "2i", 0.4394, 0.5624, 0.6576], ["H", "2i", 0.0005, 0.9952, 0.2651], ["H", "2i", 0.1325, 0.7747, 0.842], ["H", "2i", 0.1327, 0.5594, 0.928], ["H", "2i", 0.1558, 0.2731, 0.6818], ["H", "2i", 0.1768, 0.9685, 0.4062], ["H", "2i", 0.1947, 0.2854, 0.2347], ["H", "2i", 0.2436, 0.6397, -0.0028], ["H", "2i", 0.207, 0.4818, 0.7116], ["H", "2i", 0.3102, 0.4474, 0.3284], ["H", "2i", 0.3513, 0.3858, 0.4739], ["H", "2i", 0.3876, 0.7506, 0.4871], ["H", "2i", 0.3837, 0.1788, 0.7923], ["H", "2i", 0.4594, 0.0153, 0.2254], ["H", "2i", 0.4924, 0.8201, 0.9392], ["O", "2i", 0.0451, 0.2782, 0.9202], ["O", "2i", 0.4896, 0.2264, 0.3169], ["Cl", "2i", 0.0009, 0.2889, 0.4839], ["Cl", "2i", 0.3472, 0.7305, 0.1841]], "relaxed_in": "r²SCAN+rVV10", "before_relaxation": {"source": "a measured one from the Crystallography Open Database", "space_group": "P-1", "cell": {"a": 8.484, "b": 9.784, "c": 11.257, "alpha": 86.26, "beta": 71.41, "gamma": 64.71}, "sites": [["C", "2i", 0.01, 0.1355, 0.1038], ["C", "2i", 0.0838, 0.007, 0.1644], ["C", "2i", 0.1114, 0.1501, 0.9829], ["C", "2i", 0.1255, 0.6043, 0.0229], ["C", "2i", 0.1522, 0.4835, 0.1083], ["C", "2i", 0.1599, 0.1288, 0.5416], ["C", "2i", 0.171, 0.3837, 0.1757], ["C", "2i", 0.2154, 0.1527, 0.6384], ["C", "2i", 0.2199, 0.9852, 0.4887], ["C", "2i", 0.2568, 0.8954, 0.1035], ["C", "2i", 0.2868, 0.0366, 0.921], ["C", "2i", 0.3221, 0.5152, 0.6874], ["C", "2i", 0.3327, 0.0312, 0.6857], ["C", "2i", 0.3372, 0.8614, 0.5348], ["C", "2i", 0.3582, 0.9087, 0.9828], ["C", "2i", 0.3922, 0.8848, 0.6329], ["C", "2i", 0.3966, 0.0563, 0.7902], ["C", "2i", 0.4216, 0.3822, 0.3686], ["C", "2i", 0.4368, 0.5606, 0.6612], ["H", "2i", 0.0161, 0.996, 0.2469], ["H", "2i", 0.1091, 0.7868, 0.8556], ["H", "2i", 0.1299, 0.5673, 0.9416], ["H", "2i", 0.1728, 0.253, 0.6729], ["H", "2i", 0.1819, 0.9705, 0.4217], ["H", "2i", 0.183, 0.305, 0.2299], ["H", "2i", 0.2231, 0.6397, 0.0068], ["H", "2i", 0.229, 0.48, 0.709], ["H", "2i", 0.3208, 0.4496, 0.3366], ["H", "2i", 0.3691, 0.3851, 0.4611], ["H", "2i", 0.3794, 0.7615, 0.4995], ["H", "2i", 0.389, 0.1602, 0.7891], ["H", "2i", 0.4724, 0.0157, 0.227], ["H", "2i", 0.4766, 0.83, 0.9425], ["O", "2i", 0.0518, 0.2746, 0.9168], ["O", "2i", 0.4929, 0.2303, 0.3153], ["Cl", "2i", 0.0088, 0.2847, 0.4869], ["Cl", "2i", 0.351, 0.7335, 0.18]]}}, "values": {"formation_energy_eV_per_atom": 0.015, "energy_above_hull_meV_per_atom": 346, "cohesive_energy_eV_per_atom": 5.05, "band_gap_eV": 3.65, "gap_is_direct": false, "least_direct_gap_eV": 3.66, "density_g_per_cm3": 1.5, "volume_Å3_per_atom": 10.33, "magnetic_order": "none", "covalent_groups_of_non_metals_per_formula_unit": {"C19H14Cl2O2": 1}, "dimensions_of_bonding": 0, "is_polar": false, "nearest_neighbours_Å": {"C–H": 1.07, "C–C": 1.2, "C–O": 1.36, "C–Cl": 1.74}, "neighbours": {"C1, C2, C8, C9, C14 and C15": "1 H at 1.08 Å and 2 C at 1.38 to 1.39 Å (C–C–C 119 to 121°)", "C3 and C16": "1 O at 1.36 to 1.37 Å and 2 C at 1.39 to 1.40 Å", "C4 and C18": "2 H at 1.09 to 1.10 Å (108° apart), 1 O at 1.43 Å and 1 C at 1.45 to 1.46 Å (O–C–C 107 to 113°)", "C5 and C19": "2 C (1 at 1.20 and 1 at 1.45 to 1.46 Å) (177 to 178° apart)", "C6 and C10": "2 C at 1.38 to 1.39 Å (121° apart) and 1 Cl at 1.74 to 1.75 Å", "C7 and C12": "1 H at 1.07 Å and 1 C at 1.20 Å", "C11 and C13": "3 C at 1.39 to 1.51 Å", "C17": "2 H at 1.09 Å (107° apart) and 2 C at 1.51 Å (C–C–C 114°)", "H1, H2, H3, H4, H5, H6, H7, H8, H9, H10, H11, H12, H13 and H14": "1 C at 1.07 to 1.10 Å", "O1 and O2": "2 C at 1.36 to 1.43 Å (117 to 118° apart)", "Cl1 and Cl2": "1 C at 1.74 to 1.75 Å"}, "lowest_mixture_of_other_formulas": [{"formula": "C", "share_of_atoms": 0.46}, {"formula": "CH4", "space_group": "I-43m", "share_of_atoms": 0.27, "formation_energy_eV_per_atom": -0.258, "structure_is_from": "the Materials Project"}, {"formula": "(H3O)Cl", "space_group": "R3m", "share_of_atoms": 0.27, "formation_energy_eV_per_atom": -0.969, "structure_is_from": "the Materials Project"}], "energy_above_that_mixture_meV_per_atom": 346}, "measured": ["Measured at 100 K: a = 8.484 Å, b = 9.784 Å, c = 11.257 Å, α = 86.26°, β = 71.41° and γ = 64.71° (Ali et al., Acta Crystallographica E, 2011; COD 2229296). The relaxed volume is 4.2% smaller. In the measured cell, the relaxed fractional coordinates put every atom but H within 0.08 Å of its measured place, and every H within 0.21 Å. A measured place of H is often rough, above all where it was found with X-rays, which hardly see H and put it too near the atom that it is bonded to."], "notes_on_the_results": {"notes": ["DFT reaches this structure both by itself and after a learned potential has taken the relaxation's first steps. No distortion of lower symmetry was looked for, except any that an order of spins or orbitals brings, so the crystal may be unstable against one.", "The strongest bonds, judged by their lengths, form separate C₁₉H₁₄O₂Cl₂ groups, and the shortest contact between those is H–H at 2.29 Å. Between atoms other than H it is C–O at 3.24 Å.", "No moments survive from a start with parallel spins.", "The band gap is indirect, from Γ to the zone-boundary point k = (0, 0.5, 0). The least direct gap lies at Γ. Here k is in the reciprocal axes of the conventional cell."]}, "run_times": {"relaxation_and_ground_state": ["The learned potential PET-MAD, first guess at the structure, which DFT may not use (74 atoms): 50 s on 4 vCPUs (Intel Xeon).", "r²SCAN+rVV10 single point, 2 runs (74 atoms, spin-polarised): 11 s (12 k-points) and 12 s (18 k-points) on 16 vCPUs (AMD EPYC).", "r²SCAN+rVV10 relaxation, 3 runs (74 atoms): from 45 s (60 k-points, 2 steps) to 83 s (12 k-points, 14 steps) on 16 vCPUs (Intel Xeon), summing to 3.1 min.", "r²SCAN+rVV10 single point with band energies, 2 runs (74 atoms, 18 k-points): 17 s (bands at 14 k-points) and 21 s (bands at 68 k-points) on 16 vCPUs.", "Together these used 69 vCPU-minutes."]}}